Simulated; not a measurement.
{"formula": "Ti3Sn2O10", "space_group": "Cmm2", "property": "band gap under pressure", "method": {"name": "r²SCAN, from cells of slightly less and more volume with the shape and atoms relaxed, at 0 K", "program": "dft", "known_error": "In our tests of r²SCAN on nine mostly stiff crystals without moments, the gap's dE/d ln V was on average 1.0 eV from the measured one and its dE/dP 7 meV per GPa, though a soft crystal's error per GPa can be many times that."}, "notes": ["The slopes leave out spin–orbit coupling, which can change them.", "The remaining notes are on the crystal's structure and ground state.", "The gap in r²SCAN is typically 20 to 30% too narrow, by our tests."], "caution": "Some of these results are doubtful; see the notes after them.", "values": {"gap_slope_with_pressure_meV_per_GPa": 10.0, "gap_slope_with_log_volume_eV": -2.19, "least_direct_gap_slope_with_log_volume_eV": -2.19, "hydrostatic_bulk_modulus_GPa": 218}, "structure": {"cell": {"a": 6.591, "b": 6.597, "c": 15.296}, "sites": [["Ti", "2a", 0, 0, 0], ["Ti", "2a", 0, 0, 0.192], ["Ti", "2a", 0, 0, 0.3916], ["Ti", "2a", 0, 0, 0.591], ["Ti", "2b", 0, 0.5, 0.0917], ["Ti", "2b", 0, 0.5, 0.6894], ["Sn", "2a", 0, 0, 0.791], ["Sn", "2b", 0, 0.5, 0.2893], ["Sn", "2b", 0, 0.5, 0.4926], ["Sn", "2b", 0, 0.5, 0.8946], ["O", "4d", 0.297, 0, 0.3909], ["O", "4d", 0.2999, 0, 0.1869], ["O", "4d", 0.2999, 0, 0.5951], ["O", "4d", 0.3011, 0, 0.9993], ["O", "4d", 0.3088, 0, 0.7879], ["O", "4e", 0, 0.1876, 0.2906], ["O", "4e", 0, 0.1877, 0.4907], ["O", "4e", 0, 0.1913, 0.8978], ["O", "4e", 0, 0.1941, 0.0935], ["O", "4e", 0, 0.1994, 0.6858]], "relaxed_in": "r²SCAN", "starting_structure": "a calculated one from the Materials Project"}, "ground_state": {"method": "r²SCAN", "program": "dft", "energy_above_hull_meV_per_atom": 36, "band_gap_eV": 2.2, "band_gap_with_spin_orbit_eV": 2.2, "magnetic_order": "none"}, "notes_on_the_results": {"notes": ["With 2% less and more volume (steps of 0.02 in ln V), and the shape and atoms relaxed, the pressure changes by +4.60 and −4.13 GPa, which is a bulk modulus of 218 GPa. Each 1% of volume changes a by 0.39%, b by 0.41% and c by 0.20%.", "The r²SCAN gap changes by +47 meV when squeezed and by −40 meV when stretched, so dE/d ln V is −2.19 eV and dE/dP is 10.0 meV per GPa.", "The gap stays direct, so the least direct gap has nearly the same slope.", "Its elastic constants didn't settle whether the structure is mechanically stable, and these results are for it with its symmetry kept."]}, "run_times": {"this_property": ["r²SCAN relaxation in a fixed cell, 6 runs (30 atoms, 120 k-points): from 30 s (2 steps) to 66 s (7 steps) on 16 vCPUs (AMD EPYC), summing to 5.4 min.", "r²SCAN single point with band energies, 3 runs (30 atoms, 32 k-points): from 14 s (bands at 36 k-points) to 17 s (bands at 40 k-points) on 16 vCPUs (AMD EPYC), summing to 46 s.", "Together these used 98 vCPU-minutes."]}}